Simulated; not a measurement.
{"formula": "Sr2GeS4", "space_group": "Pnma", "property": "refractive index and optical absorption", "method": {"name": "r²SCAN+rVV10 by independent particles, moved to HSE06's gap, without excitons, local fields, phonons or spin–orbit coupling", "program": "dft", "known_error": "In our tests on 54 crystals with direct gaps over 1.2 eV, it missed the refractive index measured below the gap by 3% on average, while Abbe numbers were about a quarter too high, and absorption near the edge was often only half the measured."}, "notes": ["The onsets share the error of HSE06's gap. In our tests on 150 semiconductors to which it gave 1 to 4 eV, HSE06 missed the measured gap by 0.3 eV on average, and was up to about 1 eV too narrow in ionic ones.", "The remaining notes are on the crystal's structure and ground state.", "The gap in r²SCAN+rVV10 is typically 20 to 30% too narrow, by our tests."], "caution": "The crystal's structure or ground state is in some doubt; see the notes after the results.", "structure": {"cell": {"a": 8.756, "b": 6.665, "c": 11.897}, "sites": [["Sr", "4c", 0.0562, 0.25, 0.1617], ["Sr", "4c", 0.3606, 0.25, 0.895], ["Ge", "4c", 0.2589, 0.25, 0.5559], ["S", "4c", 0.0025, 0.25, 0.8916], ["S", "4c", 0.2326, 0.25, 0.3726], ["S", "8d", 0.1465, 0.5179, 0.6202]], "relaxed_in": "r²SCAN+rVV10", "starting_structure": "a calculated one from the Open Quantum Materials Database"}, "values": {"refractive_index_at_long_wavelengths": 2.22, "electronic_permittivity": 4.95, "refractive_index_at_589_nm": 2.31, "refractive_index_at_589_nm_by_polarisation": {"along a": 2.31, "along b": 2.35, "along c": 2.28}, "birefringence_at_long_wavelengths": 0.051, "birefringence_at_589_nm": 0.067, "abbe_number": 18, "onset_of_direct_absorption_at_1_per_μm_eV": 3.57, "onset_above_band_gap_eV": 0.26, "onset_of_direct_absorption_at_10_per_μm_eV": 4.34, "direct_absorption_at_589_nm_per_μm": 0, "efficiency_of_an_ideal_solar_cell_0.5_μm_thick_by_direct_absorption_percent": 1.0}, "ground_state": {"method": "r²SCAN+rVV10", "program": "dft", "energy_above_hull_meV_per_atom": 52, "magnetic_order": "none"}, "notes_on_the_results": {"notes": ["Every transition is moved up by 0.66 eV, which makes the least direct gap 3.31 eV, as in HSE06. That is also its band gap.", "The transition across r²SCAN+rVV10's least direct gap, at Γ, is forbidden or nearly so: its Kane energy 2|p|²/m is under 0.01 eV. The first transition at that point whose mean Kane energy is 1 eV or more lies 0.58 eV higher.", "Some polarisation reaches 1 per μm at 3.52 eV, and at 4.06 eV all of them do, a spread of 0.54 eV. By axis, it is first reached at 4.06 eV along a, 3.52 eV along b and 3.70 eV along c.", "Up to 10 eV, the mean ε₂, smoothed by 0.1 eV, has a peak of 10 at 7.4 eV.", "The remaining notes are on the crystal's structure and ground state.", "The crystal's relaxation moved far from the starting structure.", "The crystal lies 52 meV per atom above another structure of this formula, one from the Materials Project in space group P2_1/m."]}, "run_times": {"this_property": ["HSE06 single point with band energies (28 atoms, 18 k-points, bands at 6 k-points): 40 s on 32 vCPUs (Intel Xeon).", "r²SCAN+rVV10 single point with independent-particle optics (28 atoms, 36 k-points, 18-point k-mesh for the optics, 282 bands, k·p interpolation between the k-points): 68 s on 16 vCPUs (Intel Xeon).", "r²SCAN+rVV10 single point with independent-particle optics (28 atoms, 36 k-points, 1 k-point for the optics, 96 empty bands): 52 s on 16 vCPUs (Intel Xeon).", "Together these used 53 vCPU-minutes."]}}